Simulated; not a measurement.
{"formula": "Hg2SiF5", "space_group": "Cm", "property": "electric field gradients and quadrupole couplings", "method": {"name": "r²SCAN+rVV10", "program": "dft", "known_error": "These runs use's own PAW data, which differ from the ground state's."}, "notes": ["The gradients are for atoms at rest. Vzz is the tensor's principal value of largest size. A coupling is the size of eQVzz/h, for the isotope's tabulated quadrupole moment Q (Stone, IAEA, INDC(NDS)-0833, 2021). A site's number counts its element's sites in the structure's order.", "Spin–orbit coupling is left out, which can move the gradients at and beside Hg. In our tests it moved some heavy elements' by next to nothing, and Bi's in Bi₂Se₃ by over half.", "We haven't compared a gradient at Hg with measurement, so the known error doesn't cover it."], "caution": "Some of these results are doubtful; see the notes after them.", "structure": {"cell": {"a": 5.098, "b": 10.273, "c": 5.516, "beta": 106.15}, "sites": [["Hg", "4b", 0, 0.2133, 0], ["Si", "2a", 0.4435, 0, 0.5511], ["F", "2a", 0.1909, 0, 0.6734], ["F", "2a", 0.2242, 0, 0.2591], ["F", "2a", 0.6673, 0, 0.8403], ["F", "4b", 0.0652, 0.3622, 0.4916]], "relaxed_in": "r²SCAN+rVV10", "starting_structure": "a calculated one from the Alexandria database"}, "values": {"sites": {"Hg": {"Vzz_1e21_V_per_m2": -28.9, "asymmetry": 0.36, "Vzz_axis": "along a", "isotope": "201Hg", "quadrupole_coupling_size_MHz": 271, "highest_NQR_line_MHz": 138}, "Si": {"Vzz_1e21_V_per_m2": 0.35, "asymmetry": 0.54}, "F1": {"Vzz_1e21_V_per_m2": 11.6, "asymmetry": 0.64}, "F2": {"Vzz_1e21_V_per_m2": 11.2, "asymmetry": 0.27}, "F3": {"Vzz_1e21_V_per_m2": 11.3, "asymmetry": 0.13}, "F4": {"Vzz_1e21_V_per_m2": 11.6, "asymmetry": 0.55}}}, "ground_state": {"method": "r²SCAN+rVV10", "program": "dft", "energy_above_hull_meV_per_atom": 44, "magnetic_order": "none"}, "notes_on_the_results": {"notes": ["At Si, F1, F2, F3 and F4, a coarser mesh of k-points may change the gradient by up to a quarter, or by 0.04 × 10²¹ V/m² where it is small."]}, "run_times": {"this_property": ["r²SCAN+rVV10 single point with electric field gradients (8 atoms, 3,159 k-points): 36 s on 16 vCPUs (Intel Xeon).", "r²SCAN+rVV10 single point with electric field gradients on a coarser k-mesh as a check (8 atoms, 1,440 k-points): 2.2 min on 4 vCPUs (Intel Xeon).", "Together these used 18 vCPU-minutes."]}}